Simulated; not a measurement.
{"series": "The ions of MoBrₙ, in the gas", "what_changes": "the number of Br ligands, n", "about": "These values are gathered from the members' own records, and the series may have further members that aren't given here. A pair of members is compared in the methods that have both. The methods disagree on it if two put it in opposite orders, each by more than any stated margin, and it's otherwise too close to tell if one is within that margin. Signs are counted likewise. A percentage is null where the mean size is within the margin. Agreement between methods doesn't show that they're right.", "quantities": [{"quantity": "the vertical ionisation energy, in eV", "methods_and_checks": ["Single points in PySCF, in a triple-zeta basis with diffuse functions (quadruple zeta for CCSD(T)), on ωB97X-D3(BJ) structures, with a shared spin–orbit shift and, unless the value is vertical, zero-point energy. A member may never have been made. The check that follows covers only the members that are marked as within it. On 24 measured vertical ionisation energies of transition metals' compounds (d⁰ and d¹⁰ halides and oxides, metallocenes and two carbonyls), ωB97M-V is off by a mean of 0.22 eV (2.3%), which passes the limit of 5% that was set beforehand, as do its trends."], "members": [{"member": "MoBr", "note": "The spin–orbit shift, which is only rough for a transition metal's ions, is 0.11 eV for this value.", "ωB97M-V": 7.99, "PBE0-D3(BJ)": 8.12, "r²SCAN-D4": 8.26, "B2GP-PLYP-D3(BJ)": 8.01, "CCSD(T)": 8.12}, {"member": "MoBr2", "ωB97M-V": 8.71, "PBE0-D3(BJ)": 8.57, "r²SCAN-D4": 8.4, "B2GP-PLYP-D3(BJ)": 8.45, "CCSD(T)": 8.53}, {"member": "MoBr3", "ωB97M-V": 9.0, "PBE0-D3(BJ)": 8.78, "r²SCAN-D4": 8.51, "B2GP-PLYP-D3(BJ)": 8.56, "CCSD(T)": 8.72}, {"member": "MoBr4", "note": "ωB97M-V is 0.37 eV from CCSD(T) for this value, so the main value is unsure.", "ωB97M-V": 8.76, "PBE0-D3(BJ)": 8.5, "r²SCAN-D4": 8.25, "B2GP-PLYP-D3(BJ)": 8.12, "CCSD(T)": 8.39}, {"member": "MoBr5", "note": "ωB97M-V is 0.44 eV from CCSD(T) for this value, so the main value is unsure.", "ωB97M-V": 9.14, "PBE0-D3(BJ)": 8.77, "r²SCAN-D4": 8.43, "B2GP-PLYP-D3(BJ)": 8.31, "CCSD(T)": 8.7}], "agreement": {"margin": 0.05, "all methods": {"on_each_member's_sign": {"agree": 5, "disagree": 0}, "on_each_pair's_order": {"agree": 6, "disagree": 2, "too_close_to_tell": 2}}, "PBE0-D3(BJ) against ωB97M-V": {"on_each_member's_sign": {"agree": 5, "disagree": 0}, "on_each_pair's_order": {"agree": 8, "disagree": 0, "too_close_to_tell": 2}, "mean_difference": -0.172, "mean_absolute_difference_as_percent_of_the_mean_size": 2.6, "mean_absolute_difference_in_changes_between_members_as_percent_of_their_mean_size": 43.2}, "r²SCAN-D4 against ωB97M-V": {"on_each_member's_sign": {"agree": 5, "disagree": 0}, "on_each_pair's_order": {"agree": 6, "disagree": 1, "too_close_to_tell": 3}, "mean_difference": -0.35, "mean_absolute_difference_as_percent_of_the_mean_size": 5.3, "mean_absolute_difference_in_changes_between_members_as_percent_of_their_mean_size": 83.4}, "B2GP-PLYP-D3(BJ) against ωB97M-V": {"on_each_member's_sign": {"agree": 5, "disagree": 0}, "on_each_pair's_order": {"agree": 7, "disagree": 2, "too_close_to_tell": 1}, "mean_difference": -0.43, "mean_absolute_difference_as_percent_of_the_mean_size": 5.0, "mean_absolute_difference_in_changes_between_members_as_percent_of_their_mean_size": 80.3}, "CCSD(T) against ωB97M-V": {"on_each_member's_sign": {"agree": 5, "disagree": 0}, "on_each_pair's_order": {"agree": 8, "disagree": 0, "too_close_to_tell": 2}, "mean_difference": -0.228, "mean_absolute_difference_as_percent_of_the_mean_size": 3.2, "mean_absolute_difference_in_changes_between_members_as_percent_of_their_mean_size": 51.4}}}, {"quantity": "the adiabatic ionisation energy, in eV", "methods_and_checks": ["Single points in PySCF, in a triple-zeta basis with diffuse functions (quadruple zeta for CCSD(T)), on ωB97X-D3(BJ) structures, with a shared spin–orbit shift and, unless the value is vertical, zero-point energy. A member may never have been made. Each ion has the lowest form that any start reached. Other isomers weren't searched for, and may lie lower. The check that follows covers only the members that are marked as within it. On 23 measured adiabatic ionisation energies of transition metals' compounds (small oxides, carbonyls, Cp compounds and three monofluorides), ωB97M-V is off by a mean of 0.22 eV (2.9%), which passes the limit of 5% that was set beforehand, as do its trends."], "members": [{"member": "MoBr", "note": "The spin–orbit shift, which is only rough for a transition metal's ions, is 0.10 eV for this value.", "ωB97M-V": 7.95, "PBE0-D3(BJ)": 8.08, "r²SCAN-D4": 8.23, "B2GP-PLYP-D3(BJ)": 7.98, "CCSD(T)": 8.1}, {"member": "MoBr2", "ωB97M-V": 8.54, "PBE0-D3(BJ)": 8.42, "r²SCAN-D4": 8.3, "B2GP-PLYP-D3(BJ)": 8.31, "CCSD(T)": 8.42}, {"member": "MoBr3", "ωB97M-V": 8.84, "PBE0-D3(BJ)": 8.64, "r²SCAN-D4": 8.44, "B2GP-PLYP-D3(BJ)": 8.45, "CCSD(T)": 8.64}, {"member": "MoBr4", "ωB97M-V": 8.63, "PBE0-D3(BJ)": 8.41, "r²SCAN-D4": 8.23, "B2GP-PLYP-D3(BJ)": 8.1, "CCSD(T)": 8.39}, {"member": "MoBr5", "note": "ωB97M-V is 0.35 eV from CCSD(T) for this value, so the main value is unsure. The triplet of MoBr5⁺ lies too close to its singlet to be sure of its spin.", "ωB97M-V": 9.1, "PBE0-D3(BJ)": 8.75, "r²SCAN-D4": 8.48, "B2GP-PLYP-D3(BJ)": 8.37, "CCSD(T)": 8.75}], "agreement": {"margin": 0.05, "all methods": {"on_each_member's_sign": {"agree": 5, "disagree": 0}, "on_each_pair's_order": {"agree": 7, "disagree": 2, "too_close_to_tell": 1}}, "PBE0-D3(BJ) against ωB97M-V": {"on_each_member's_sign": {"agree": 5, "disagree": 0}, "on_each_pair's_order": {"agree": 9, "disagree": 0, "too_close_to_tell": 1}, "mean_difference": -0.152, "mean_absolute_difference_as_percent_of_the_mean_size": 2.4, "mean_absolute_difference_in_changes_between_members_as_percent_of_their_mean_size": 40.8}, "r²SCAN-D4 against ωB97M-V": {"on_each_member's_sign": {"agree": 5, "disagree": 0}, "on_each_pair's_order": {"agree": 7, "disagree": 1, "too_close_to_tell": 2}, "mean_difference": -0.276, "mean_absolute_difference_as_percent_of_the_mean_size": 4.5, "mean_absolute_difference_in_changes_between_members_as_percent_of_their_mean_size": 75.4}, "B2GP-PLYP-D3(BJ) against ωB97M-V": {"on_each_member's_sign": {"agree": 5, "disagree": 0}, "on_each_pair's_order": {"agree": 8, "disagree": 2}, "mean_difference": -0.37, "mean_absolute_difference_as_percent_of_the_mean_size": 4.4, "mean_absolute_difference_in_changes_between_members_as_percent_of_their_mean_size": 70.0}, "CCSD(T) against ωB97M-V": {"on_each_member's_sign": {"agree": 5, "disagree": 0}, "on_each_pair's_order": {"agree": 9, "disagree": 0, "too_close_to_tell": 1}, "mean_difference": -0.152, "mean_absolute_difference_as_percent_of_the_mean_size": 2.5, "mean_absolute_difference_in_changes_between_members_as_percent_of_their_mean_size": 43.1}}}, {"quantity": "the adiabatic electron affinity, in eV", "methods_and_checks": ["Single points in PySCF, in a triple-zeta basis with diffuse functions (quadruple zeta for CCSD(T)), on ωB97X-D3(BJ) structures, with a shared spin–orbit shift and, unless the value is vertical, zero-point energy. A member may never have been made. Each ion has the lowest form that any start reached. Other isomers weren't searched for, and may lie lower. The check that follows covers only the members that are marked as within it. On 36 measured adiabatic electron affinities of transition metals' compounds (mostly oxides and carbonyls, with only two halides), ωB97M-V is off by a mean of 0.20 eV (9.8%), which passes the limit of 12% that was set beforehand, as do its trends."], "members": [{"member": "MoBr", "ωB97M-V": 1.24, "PBE0-D3(BJ)": 1.26, "r²SCAN-D4": 1.31, "B2GP-PLYP-D3(BJ)": 1.2, "CCSD(T)": 1.36}, {"member": "MoBr2", "ωB97M-V": 2.59, "PBE0-D3(BJ)": 2.59, "r²SCAN-D4": 2.54, "B2GP-PLYP-D3(BJ)": 2.56, "CCSD(T)": 2.68}, {"member": "MoBr3", "ωB97M-V": 2.79, "PBE0-D3(BJ)": 2.63, "r²SCAN-D4": 2.53, "B2GP-PLYP-D3(BJ)": 2.58, "CCSD(T)": 2.74}, {"member": "MoBr4", "ωB97M-V": 3.06, "PBE0-D3(BJ)": 2.8, "r²SCAN-D4": 2.62, "B2GP-PLYP-D3(BJ)": 2.67, "CCSD(T)": 2.91}, {"member": "MoBr5", "ωB97M-V": 4.44, "PBE0-D3(BJ)": 4.12, "r²SCAN-D4": 3.94, "B2GP-PLYP-D3(BJ)": 3.87, "CCSD(T)": 4.19}], "agreement": {"margin": 0.05, "all methods": {"on_each_member's_sign": {"agree": 5, "disagree": 0}, "on_each_pair's_order": {"agree": 9, "disagree": 0, "too_close_to_tell": 1}}, "PBE0-D3(BJ) against ωB97M-V": {"on_each_member's_sign": {"agree": 5, "disagree": 0}, "on_each_pair's_order": {"agree": 9, "disagree": 0, "too_close_to_tell": 1}, "mean_difference": -0.144, "mean_absolute_difference_as_percent_of_the_mean_size": 5.4, "mean_absolute_difference_in_changes_between_members_as_percent_of_their_mean_size": 13.7}, "r²SCAN-D4 against ωB97M-V": {"on_each_member's_sign": {"agree": 5, "disagree": 0}, "on_each_pair's_order": {"agree": 9, "disagree": 0, "too_close_to_tell": 1}, "mean_difference": -0.236, "mean_absolute_difference_as_percent_of_the_mean_size": 9.3, "mean_absolute_difference_in_changes_between_members_as_percent_of_their_mean_size": 22.3}, "B2GP-PLYP-D3(BJ) against ωB97M-V": {"on_each_member's_sign": {"agree": 5, "disagree": 0}, "on_each_pair's_order": {"agree": 9, "disagree": 0, "too_close_to_tell": 1}, "mean_difference": -0.248, "mean_absolute_difference_as_percent_of_the_mean_size": 8.8, "mean_absolute_difference_in_changes_between_members_as_percent_of_their_mean_size": 20.8}, "CCSD(T) against ωB97M-V": {"on_each_member's_sign": {"agree": 5, "disagree": 0}, "on_each_pair's_order": {"agree": 10, "disagree": 0}, "mean_difference": -0.048, "mean_absolute_difference_as_percent_of_the_mean_size": 4.7, "mean_absolute_difference_in_changes_between_members_as_percent_of_their_mean_size": 14.3}}}, {"quantity": "the peak of the total cross section for ionisation by electrons, in Å²", "methods_and_checks": ["The binary-encounter-Bethe (BEB) model, on PySCF's Hartree–Fock orbitals with its threshold moved to DFT's ionisation energy, or on G₀W₀'s levels from ωB97X-D3(BJ). Both have core potentials beyond Ne. On 1 measured peak cross section of a transition metal's compound, BEB on Hartree–Fock's levels is off by 0.30 Å² (2.0%), but that is too few to judge."], "members": [{"member": "MoBr", "BEB on Hartree–Fock's levels": 10.3, "BEB on G₀W₀'s levels": 11.7}, {"member": "MoBr2", "BEB on Hartree–Fock's levels": 12.8, "BEB on G₀W₀'s levels": 14.6}, {"member": "MoBr3", "BEB on Hartree–Fock's levels": 15.8, "BEB on G₀W₀'s levels": 18.0}, {"member": "MoBr4", "BEB on Hartree–Fock's levels": 19.1, "BEB on G₀W₀'s levels": 22.0}, {"member": "MoBr5", "BEB on Hartree–Fock's levels": 22.9, "BEB on G₀W₀'s levels": 27.0}], "agreement": {"BEB on G₀W₀'s levels against BEB on Hartree–Fock's levels": {"on_each_member's_sign": {"agree": 5, "disagree": 0}, "on_each_pair's_order": {"agree": 10, "disagree": 0}, "mean_difference": 2.48, "mean_absolute_difference_as_percent_of_the_mean_size": 15.3, "mean_absolute_difference_in_changes_between_members_as_percent_of_their_mean_size": 20.6}}}, {"quantity": "the mean static electronic polarisability, in Å³", "methods_and_checks": ["ωB97M-V without its VV10 term, in PySCF, with all electrons in x2c-TZVPPall and diffuse functions. The polarisability is the electronic part alone, from the dipole in small static fields. The check that follows covers only the members that are marked as within it. On 16 measured polarisabilities (of hydrides, halides, three metallocenes and OsO4), ωB97M-V is off by a mean of 0.31 Å³ (3.6%), which passes the limit of 6% that was set beforehand, as do its trends."], "members": [{"member": "MoBr", "ωB97M-V": 11.2}, {"member": "MoBr2", "ωB97M-V": 13.2}, {"member": "MoBr3", "ωB97M-V": 16.1}, {"member": "MoBr4", "ωB97M-V": 20.2}, {"member": "MoBr5", "ωB97M-V": 24.0}]}]}